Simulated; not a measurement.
{"formula": "LuCo3B2", "space_group": "P6/mmm", "property": "the elastic constants, and the bulk, shear and Young's moduli, in a hybrid", "method": {"name": "small strains in a hybrid, starting from the crystal as relaxed in r²SCAN0", "program": "dft", "run_in": "r²SCAN0", "in_general": "The crystal is strained slightly along each independent direction, in the hybrid that relaxed it and its own magnetic order. Each cell's atoms are relaxed on a coarse k-mesh, and r²SCAN's change of stress on a fine one corrects for that, except in a magnetic or correlated insulator, or where a strain nearly closes r²SCAN's gap. The moduli are Hill's means at 0 K. The DFT code relaxes the crystal and each strained cell's atoms, and gives the stresses. Our own scripts combine them and fit the constants.", "caveats": ["Those differ slightly, which adds to the error of any difference between the runs, and can by itself fail a check."]}, "caution": "Some of these results are doubtful; see the notes after them.", "values": {"bulk_modulus_in_GPa": 163, "shear_modulus_in_GPa": 126, "Young's_modulus_in_GPa": 300}, "structure": {"cell": {"a": 5.087, "c": 2.973}, "sites": [["Lu", "1a", 0, 0, 0], ["Co", "3g", 0.5, 0, 0.5], ["B", "2c", "1/3", "2/3", 0]], "relaxed_in": "r²SCAN0", "starting_structure": "a measured one from the Crystallography Open Database"}, "notes_on_the_results": {"notes": ["The DFT code strained the relaxed crystal in r²SCAN0. Its largest moment is 1.66 μB. Its stresses are corrected for a coarse k-mesh by runs of r²SCAN. r²SCAN has next to no gap there, so that correction is rough. With unscreened exchange a metal's shear constants may be further off. HSE06 is poor for d metals. In a magnetic alloy or element, r²SCAN0 has several states of the d orbitals, and one of lower symmetry may lie below this one. In our tests in HSE06 one did in four of eight such metals, by 0.04 to 0.21 eV per atom.", "Elastic constants in GPa (atoms relaxed under strains of about 2%, x along a and y in the plane of a and b, averaged over magnetic domains): C₁₁ = 308, C₁₂ = 76.0, C₁₃ = 94.6, C₃₃ = 321, C₄₄ = 147.", "A polycrystal, by Hill's mean: bulk modulus 163 GPa, shear modulus 126 GPa, Young's modulus 300 GPa, Poisson's ratio 0.19.", "With 300 k-points on the coarse mesh in place of 225, the bulk and shear moduli are 161 and 124 GPa, and single strains' stiffnesses move by up to 12%.", "Held at the hybrid's lattice and not its own, and with its atoms relaxed, r²SCAN gives a bulk modulus of 165 GPa and a shear modulus of 121 GPa."], "on_the_method": {"caveats": ["The DFT code strained the relaxed crystal in r²SCAN0. Its largest moment is 1.66 μB. Its stresses are corrected for a coarse k-mesh by runs of r²SCAN.", "With 300 k-points on the coarse mesh in place of 225, the bulk and shear moduli are 161 and 124 GPa, and single strains' stiffnesses move by up to 12%.", "r²SCAN has next to no gap there, so that correction is rough. With unscreened exchange a metal's shear constants may be further off. HSE06 is poor for d metals. In a magnetic alloy or element, r²SCAN0 has several states of the d orbitals, and one of lower symmetry may lie below this one. In our tests in HSE06 one did in four of eight such metals, by 0.04 to 0.21 eV per atom."]}}, "run_times": {"this_calculation": ["r²SCAN relaxation in a fixed cell for the elastic constants, 7 runs (6 atoms, 4,508 k-points, spin-polarised, 3 steps): 2.4 to 6.0 min each on 16 vCPUs, summing to 27 min.", "r²SCAN0 relaxation in a fixed cell for the elastic constants, 7 runs (6 atoms, 225 k-points, spin-polarised): from 4.4 min (3 steps) to 12 min (4 steps) on 16 vCPUs, summing to 50 min.", "r²SCAN single point for the elastic constants, 13 runs (6 atoms, spin-polarised): from 6 s (225 k-points) to 9 s (300 k-points) on 4 vCPUs (AMD EPYC), summing to 1.7 min.", "r²SCAN single point for the elastic constants, 7 runs (6 atoms, 4,508 k-points, spin-polarised): 83 s to 3.5 min each on 16 vCPUs, summing to 16 min.", "r²SCAN0 single point for the elastic constants, 6 runs (6 atoms, 300 k-points, spin-polarised): 3.0 to 7.1 min each on 16 vCPUs, summing to 31 min.", "Together these used 33 vCPU-hours."]}}